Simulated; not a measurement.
{"formula": "Fe2(SeO4)3", "space_group": "P2_1/c", "property": "refractive index and optical absorption", "method": {"name": "r²SCAN+U by independent particles, moved to HSE06's gap, without excitons, local fields, phonons or spin–orbit coupling", "program": "dft", "known_error": "We have no test on magnets, and in our tests on 54 other crystals with direct gaps over 1.2 eV, it missed the refractive index measured below the gap by 3% on average."}, "notes": ["In a magnet one shift for all transitions is crude, and those within an ion's own shell, which colour many such crystals, are missing.", "The onsets share the error of HSE06's gap. In our tests on 44 magnetic insulators of 3d metals, HSE06 missed the measured gap, mostly an edge of absorption, by 0.7 eV on average, and was usually too wide.", "Coordinates of k are in the reciprocal axes of the conventional cell.", "The remaining notes are on the crystal's structure and ground state.", "In our tests on oxides, the gap in r²SCAN with a U missed measured ones by 0.5 eV on average, and was about as often too wide as too narrow.", "r²SCAN+U can choose the wrong magnetic order, or give one to a crystal that really has none."], "structure": {"cell": {"a": 8.577, "b": 8.939, "c": 14.604, "beta": 124.66}, "sites": [["Fe", "4e", 0.1308, 0.0322, 0.3828], ["Fe", "4e", 0.3675, 0.0322, 0.1155], ["Se", "4e", 0.0323, 0.6186, 0.6434], ["Se", "4e", 0.2554, 0.1242, 0.6522], ["Se", "4e", 0.4561, 0.7471, 0.9933], ["O", "4e", 0.0367, 0.7143, 0.1907], ["O", "4e", 0.1143, 0.0795, 0.6897], ["O", "4e", 0.1178, 0.0034, 0.2443], ["O", "4e", 0.1467, 0.0962, 0.5183], ["O", "4e", 0.1644, 0.6113, 0.5946], ["O", "4e", 0.1901, 0.0762, 0.9536], ["O", "4e", 0.2499, 0.6701, 0.9459], ["O", "4e", 0.2969, 0.1957, 0.1769], ["O", "4e", 0.3771, 0.1227, 0.4352], ["O", "4e", 0.45, 0.023, 0.7211], ["O", "4e", 0.4574, 0.6878, 0.3882], ["O", "4e", 0.4947, 0.6217, 0.5827]], "relaxed_in": "r²SCAN+U (U = 2.5 eV on Fe)", "starting_structure": "a calculated one from the Materials Project"}, "values": {"refractive_index_at_long_wavelengths": 1.87, "electronic_permittivity": 3.49, "refractive_index_at_589_nm": 1.92, "birefringence_at_long_wavelengths": 0.004, "birefringence_at_589_nm": 0.006, "abbe_number": 20, "onset_of_direct_absorption_at_1_per_μm_eV": 3.92, "onset_above_band_gap_eV": 0.07, "onset_of_direct_absorption_at_10_per_μm_eV": 4.12, "direct_absorption_at_589_nm_per_μm": 0, "efficiency_of_an_ideal_solar_cell_0.5_μm_thick_by_direct_absorption_percent": 0.1}, "ground_state": {"method": "r²SCAN+U", "program": "dft", "energy_above_hull_meV_per_atom": 0, "magnetic_order": "ferrimagnetic"}, "notes_on_the_results": {"notes": ["Every transition is moved up by 1.11 eV, which makes the least direct gap 3.91 eV, as in HSE06. The band gap in HSE06 is 3.84 eV, and without a phonon or the flip of a spin nothing is absorbed between the two.", "The transition across r²SCAN+U's least direct gap, at a point near k = (0.42, 0.27, −0.04), is weak: its Kane energy 2|p|²/m is 0.03 eV, as a mean over polarisations. That is summed over the 2 transitions within about 0.03 eV of the lowest. The first transition at that point whose mean Kane energy is 1 eV or more lies 0.95 eV higher.", "The polarisations' onsets lie close together: their spread, from where one reaches 1 per μm to where all do, is 0.08 eV.", "Up to 11 eV, the mean ε₂, smoothed, has peaks of 2.5 at 4.6 eV, 2.3 at 7.6 eV and 3.7 at 10.5 eV.", "The remaining notes are on the crystal's structure and ground state.", "Its opposed Fe moments are equal, as in an antiferromagnet, and it counts as ferrimagnetic only because no symmetry relates their sites."]}, "run_times": {"this_property": ["HSE06 single point with band energies (68 atoms, 4 k-points, bands at 6 k-points, spin-polarised): 4.0 min on 32 vCPUs (Intel Xeon).", "r²SCAN+U single point with independent-particle optics (68 atoms, 48 k-points, 238 empty bands, spin-polarised): 42 min on 32 vCPUs (AMD EPYC).", "r²SCAN+U single point with independent-particle optics (68 atoms, 48 k-points, 1 k-point for the optics, 145 empty bands, spin-polarised): 8.0 min on 16 vCPUs (AMD EPYC).", "Together these used 27 vCPU-hours."]}}